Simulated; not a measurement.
{"material": "ZnO with Y on 12.5% of the cation sites and compensating vacancies on 6.25% of the cation sites, stress-free", "series": ["ZnO with 6 X on cation sites and 3 cation vacancies, in a cell of 48 formula units, stress-free: the element X changes", "ZnO with 2n Y on cation sites and n cation vacancies, in a cell of 48 formula units, stress-free: the number n changes"], "method": "Plane-wave PAW DFT in our DFT code, with static nuclei, in a neutral periodic cell of 48 formula units, Zn39Y6O48. Structures were searched with the learned potential PET-MAD, which also proposed the steps, and relaxed on r²SCAN+rVV10's forces at the k-point (¼, ¼, ¼). Values in r²SCAN, PBEsol and LDA are each relaxed again in that functional, on its own lattice, and HSE06's are single points on the r²SCAN+rVV10 structures. Energies, gaps and charges are taken on four k-points that include Γ, after a search for lower electronic states, which also tries spin in the main method, and in the others if the gap is narrow. A gap is between the last filled and the first empty level there, a defect's included. The smooth cutoff is centred at 570 eV, or 510 eV in HSE06. The cell's size and c/a are free, and it keeps its hexagonal or cubic shape. The cations are in one fixed quasi-random arrangement. Coordinations are Hoppe's effective ones, with their weighted bond lengths. PET-MAD tried each compensating vacancy or guest anion on each site in turn, separately in each stress-free phase. The layered structure is the wurtzite's own cell, relaxed with each column's mean buckling held at zero, so it needn't be a minimum. Rock salt and zinc blende have a quasi-random arrangement of their own. Two cells' levels are lined up by the mean electrostatic potential at their O atoms. There is no vibrational, surface or interface energy.", "known_errors": ["The checks against measurements give mean differences, for r²SCAN+rVV10 unless another method is named. Our marks were set beforehand. A value's is in brackets, and changes between compositions or stresses have to be within 50% of their size, with 80% going the right way.", "The lattice constant a, against AlScN and GaScN films: 0.8% off on 13 values (mark 1%); the changes are 31% off; 9 of 9 go the right way. This met our marks.", "The ratio c/a, against AlScN, AlBN, GaScN and ZnMgO films: 0.9% off on 20 values (mark 1.5%); the changes are 33% off; 12 of 12 go the right way. This met our marks.", "The HSE06 gap, against AlScN, AlBN, AlYN and ZnMgO films: 12% off on 13 values (mark 10%); the changes are 39% off; 7 of 8 go the right way. This missed our marks.", "The dopant's share past which rock salt is lower than wurtzite, against where it first appears in films: 33% off on 4 values (mark 25%). This missed our marks. It's 49% against 35 to 40% in AlScN, 37% against 58% in ZnMgO, and 19% against 30% in AlCrN.", "Other dopants weren't checked, nor the effects of vacancies or strain.", "VASP's r²SCAN+rVV10 differs by 1% on 7 energies (of 339 meV per formula unit on average).", "In undoped crystals, on 33 energies (of 350 meV per formula unit on average), the differences from the RPA are 3% for r²SCAN+rVV10, 5% for r²SCAN, 9% for PBEsol, 6% for LDA and 4% for HSE06.", "A doped cell's stress-free phases are searched twice, the second time harder. So a lower form may remain.", "Another quasi-random arrangement of the dopants changed 36 energies between phases by 5% on average, and 27 meV per formula unit at most."], "energy_over_the_wurtzite_phase_meV_per_formula_unit": {"layered hexagonal (held flat)": {"r²SCAN+rVV10": 112.1, "r²SCAN": 121.8, "PBEsol": 120.1, "LDA": 121.6, "HSE06": 132.3, "methods_agree_on_the_sign": "yes"}, "rock salt": {"r²SCAN+rVV10": 44.8, "r²SCAN": 86.9, "PBEsol": 94.8, "LDA": 84.7, "HSE06": 124.9, "methods_agree_on_the_sign": "yes"}, "zinc blende": {"r²SCAN+rVV10": 11.0, "r²SCAN": 12.7, "PBEsol": 10.0, "LDA": 9.2, "HSE06": 21.2, "methods_agree_on_the_sign": "yes"}}, "lowest_of_these": {"r²SCAN+rVV10": "wurtzite", "r²SCAN": "wurtzite", "PBEsol": "wurtzite", "LDA": "wurtzite", "HSE06": "wurtzite"}, "changes": {"from": "ZnO, stress-free", "the layered hexagonal (held flat) phase's energy over the wurtzite phase's, in meV per formula unit": {"r²SCAN+rVV10": 4.5, "r²SCAN": 3.0, "PBEsol": -1.6, "LDA": -2.8, "HSE06": 1.1, "methods_agree_on_the_sign": "no"}, "the rock salt phase's energy over the wurtzite phase's, in meV per formula unit": {"r²SCAN+rVV10": -106.9, "r²SCAN": -119.0, "PBEsol": -129.4, "LDA": -132.0, "HSE06": -138.5, "methods_agree_on_the_sign": "yes"}, "the zinc blende phase's energy over the wurtzite phase's, in meV per formula unit": {"r²SCAN+rVV10": -6.4, "r²SCAN": -5.3, "PBEsol": -4.0, "LDA": -4.0, "HSE06": -1.7, "methods_agree_on_the_sign": "too close to tell"}, "the wurtzite phase's gap, in eV": {"r²SCAN+rVV10": 0.08, "r²SCAN": 0.02, "PBEsol": 0.07, "LDA": 0.08, "HSE06": -0.05, "methods_agree_on_the_sign": "no"}, "the wurtzite phase's last filled and first empty levels, in eV": {"HSE06": [0.21, 0.17]}}, "phases": {"wurtzite": {"search": "PET-MAD relaxed 258 starts, of which 208 kept this phase, and r²SCAN+rVV10 refined 14.", "r²SCAN+rVV10": {"a_A": 3.247, "c_A": 5.223, "c_over_a": 1.609, "mean_u": 0.3772, "least_and_most_buckling_of_a_column_A": [0.52, 0.73], "volume_per_cation_site_A3": 23.85, "by_element": {"Zn": {"coordination": 3.9, "bond_A": 1.968, "bader_charge_e": 1.28}, "Y": {"coordination": 4.5, "bond_A": 2.203, "bader_charge_e": 2.19}, "O": {"coordination": 3.6, "bond_A": 1.986, "bader_charge_e": -1.31}}}, "r²SCAN": {"a_A": 3.261, "c_A": 5.242}, "PBEsol": {"a_A": 3.253, "c_A": 5.236}, "LDA": {"a_A": 3.21, "c_A": 5.175}, "gap_eV": {"r²SCAN+rVV10": 1.29, "r²SCAN": 1.28, "PBEsol": 0.79, "LDA": 0.89, "HSE06": 2.52}, "lowest_sites_found": [{"what": "cation vacancy", "bonded_sites": ["O", "O", "O", "O"], "nearest_dopant_A": 3.2, "nearest_vacancy_A": 6.2}, {"what": "cation vacancy", "bonded_sites": ["O", "O", "O", "O"], "nearest_dopant_A": 3.2, "nearest_vacancy_A": 3.2}, {"what": "cation vacancy", "bonded_sites": ["O", "O", "O", "O"], "nearest_dopant_A": 3.2, "nearest_vacancy_A": 3.2}]}, "layered hexagonal (held flat)": {"r²SCAN+rVV10": {"a_A": 3.451, "c_A": 4.454, "c_over_a": 1.29, "mean_u": 0.5, "least_and_most_buckling_of_a_column_A": [0.0, 0.0], "volume_per_cation_site_A3": 22.97, "by_element": {"Zn": {"coordination": 4.3, "bond_A": 2.021, "bader_charge_e": 1.3}, "Y": {"coordination": 4.9, "bond_A": 2.219, "bader_charge_e": 2.18}, "O": {"coordination": 4.0, "bond_A": 2.042, "bader_charge_e": -1.33}}}, "r²SCAN": {"a_A": 3.46, "c_A": 4.49}, "PBEsol": {"a_A": 3.45, "c_A": 4.497}, "LDA": {"a_A": 3.413, "c_A": 4.42}, "gap_eV": {"r²SCAN+rVV10": 1.57, "r²SCAN": 1.62, "PBEsol": 1.09, "LDA": 1.19, "HSE06": 2.81}, "last_filled_and_first_empty_levels'_shifts_from_the_wurtzite_phase_eV": {"HSE06": [-0.3, -0.01]}}, "rock salt": {"search": "PET-MAD relaxed 211 starts, of which 211 kept this phase, and r²SCAN+rVV10 refined 18.", "r²SCAN+rVV10": {"a_A": 4.34, "volume_per_cation_site_A3": 20.44, "by_element": {"Zn": {"coordination": 5.6, "bond_A": 2.124, "bader_charge_e": 1.32}, "Y": {"coordination": 5.7, "bond_A": 2.237, "bader_charge_e": 2.19}, "O": {"coordination": 5.3, "bond_A": 2.138, "bader_charge_e": -1.35}}}, "r²SCAN": {"a_A": 4.355}, "PBEsol": {"a_A": 4.347}, "LDA": {"a_A": 4.296}, "gap_eV": {"r²SCAN+rVV10": 2.03, "r²SCAN": 2.03, "PBEsol": 1.4, "LDA": 1.59, "HSE06": 3.2}, "last_filled_and_first_empty_levels'_shifts_from_the_wurtzite_phase_eV": {"HSE06": [-0.31, 0.37]}, "lowest_sites_found": [{"what": "cation vacancy", "bonded_sites": ["O", "O", "O", "O", "O", "O"], "nearest_dopant_A": 3.1, "nearest_vacancy_A": 3.1}, {"what": "cation vacancy", "bonded_sites": ["O", "O", "O", "O", "O", "O"], "nearest_dopant_A": 3.1, "nearest_vacancy_A": 3.1}, {"what": "cation vacancy", "bonded_sites": ["O", "O", "O", "O", "O", "O"], "nearest_dopant_A": 3.1, "nearest_vacancy_A": 3.1}]}, "zinc blende": {"search": "PET-MAD relaxed 283 starts, of which 253 kept this phase, and r²SCAN+rVV10 refined 11.", "r²SCAN+rVV10": {"a_A": 4.554, "volume_per_cation_site_A3": 23.61, "by_element": {"Zn": {"coordination": 4.0, "bond_A": 1.968, "bader_charge_e": 1.27}, "Y": {"coordination": 4.5, "bond_A": 2.216, "bader_charge_e": 2.2}, "O": {"coordination": 3.6, "bond_A": 1.986, "bader_charge_e": -1.31}}}, "r²SCAN": {"a_A": 4.594}, "PBEsol": {"a_A": 4.587}, "LDA": {"a_A": 4.504}, "gap_eV": {"r²SCAN+rVV10": 1.49, "r²SCAN": 1.51, "PBEsol": 1.01, "LDA": 1.09, "HSE06": 2.69}, "last_filled_and_first_empty_levels'_shifts_from_the_wurtzite_phase_eV": {"HSE06": [-0.25, -0.08]}, "lowest_sites_found": [{"what": "cation vacancy", "bonded_sites": ["O", "O", "O", "O"], "nearest_dopant_A": 3.2, "nearest_vacancy_A": 3.2}, {"what": "cation vacancy", "bonded_sites": ["O", "O", "O", "O"], "nearest_dopant_A": 3.2, "nearest_vacancy_A": 5.6}, {"what": "cation vacancy", "bonded_sites": ["O", "O", "O", "O"], "nearest_dopant_A": 3.2, "nearest_vacancy_A": 3.2}]}}, "r²SCAN+rVV10_structure_of_the_wurtzite_phase": {"cell_A": [[9.742, 0.0, 0.0], [0.0, 11.249, 0.0], [0.0, 0.0, 10.447]], "fractional_positions": {"Zn": "0.0135 0.9823 0.9723; 0.1551 0.2474 0.9966; 0.9976 0.1305 0.2392; 0.9895 0.9911 0.5053; 0.1352 0.2476 0.5033; 0.9876 0.1555 0.7460; 0.1542 0.4078 0.7443; 0.0058 0.4973 0.9829; 0.1750 0.7337 0.9972; 0.0168 0.6663 0.2506; 0.1650 0.9089 0.2398; 0.9814 0.5029 0.5215; 0.1657 0.7488 0.5066; 0.0183 0.6730 0.7457; 0.3346 0.0050 0.0236; 0.4959 0.2494 0.9849; 0.3136 0.1974 0.2393; 0.5388 0.3954 0.2453; 0.5012 0.2554 0.5195; 0.3250 0.1661 0.7511; 0.3224 0.4873 0.0413; 0.5051 0.7405 0.9988; 0.3413 0.6729 0.2476; 0.5058 0.9153 0.2454; 0.4993 0.7401 0.5191; 0.6584 0.9891 0.9839; 0.8299 0.2295 0.9962; 0.6586 0.1552 0.2462; 0.6675 0.9893 0.5077; 0.8145 0.2356 0.5034; 0.6488 0.1556 0.7459; 0.8208 0.4060 0.7530; 0.6809 0.4793 0.0021; 0.8447 0.7467 0.9956; 0.8326 0.9150 0.2401; 0.6684 0.4915 0.5212; 0.8385 0.7512 0.5029; 0.6870 0.6771 0.7574; 0.8299 0.9193 0.7459", "Y": "0.3329 0.0146 0.4703; 0.4461 0.5254 0.7786; 0.3089 0.4758 0.4367; 0.3370 0.8514 0.7791; 0.9394 0.3776 0.2663; 0.6781 0.6466 0.2504", "O": "0.0023 0.9771 0.1671; 0.1340 0.2483 0.1849; 0.9820 0.1564 0.4284; 0.1053 0.4019 0.4221; 0.9918 0.9967 0.6852; 0.1518 0.2421 0.6885; 0.9988 0.1535 0.9349; 0.1796 0.4133 0.9342; 0.0223 0.5187 0.1645; 0.1792 0.7466 0.1844; 0.0001 0.6615 0.4394; 0.1516 0.9099 0.4289; 0.9873 0.4996 0.7046; 0.1815 0.7455 0.6869; 0.0062 0.6655 0.9325; 0.1904 0.9027 0.9456; 0.3330 0.0101 0.2182; 0.4955 0.2402 0.1796; 0.3204 0.2078 0.4315; 0.5207 0.4091 0.4341; 0.3327 0.0104 0.6697; 0.4904 0.2523 0.7011; 0.3253 0.1624 0.9444; 0.4965 0.4216 0.9579; 0.3724 0.5015 0.2184; 0.5058 0.7508 0.1867; 0.3336 0.6714 0.4354; 0.5080 0.8987 0.4357; 0.3013 0.4724 0.6426; 0.4967 0.7164 0.7043; 0.3442 0.6477 0.9402; 0.4844 0.9063 0.9495; 0.6662 0.9918 0.1784; 0.8324 0.2209 0.1849; 0.6470 0.1549 0.4370; 0.8259 0.4076 0.4521; 0.6634 0.9933 0.6890; 0.8206 0.2437 0.6893; 0.6588 0.1582 0.9370; 0.8440 0.3989 0.9404; 0.7095 0.4681 0.1900; 0.8487 0.7476 0.1864; 0.6696 0.6592 0.4560; 0.8281 0.9099 0.4285; 0.6621 0.5057 0.7065; 0.8451 0.7499 0.6888; 0.6746 0.6540 0.9521; 0.8318 0.9096 0.9363"}}, "run_times": ["one phase's search with PET-MAD, and its r²SCAN+rVV10 relaxations in our DFT code, 6 runs (93 atoms): 699 to 3,398 s each on 8 vCPUs (AMD EPYC 9755, Intel Xeon).", "one route's r²SCAN+rVV10 relaxations and elastic bands in our DFT code, with starts and steps from PET-MAD (93 atoms): 867 s on 8 vCPUs (AMD EPYC 9755).", "r²SCAN+rVV10 single points in our DFT code, with a search for lower electronic states and Bader charges (93 atoms): 989 s on 8 vCPUs (AMD EPYC 9755).", "the phases, bands and saddle relaxed again in r²SCAN, in our DFT code, with steps from PET-MAD (93 atoms): 711 s on 8 vCPUs (AMD EPYC 9755).", "r²SCAN single points in our DFT code, with a search for lower electronic states (93 atoms): 510 s on 8 vCPUs (AMD EPYC 9755).", "the phases, bands and saddle relaxed again in PBEsol, in our DFT code, with steps from PET-MAD (93 atoms): 587 s on 8 vCPUs (AMD EPYC 9755).", "PBEsol single points in our DFT code, with a search for lower electronic states (93 atoms): 260 s on 8 vCPUs (AMD EPYC 9755).", "the phases, bands and saddle relaxed again in LDA, in our DFT code, with steps from PET-MAD (93 atoms): 480 s on 8 vCPUs (AMD EPYC 9755).", "LDA single points in our DFT code, with a search for lower electronic states (93 atoms): 89 s on 8 vCPUs (AMD EPYC 9755).", "HSE06 single points in our DFT code, with a search for lower electronic states (93 atoms): 42 s on one H100."]}